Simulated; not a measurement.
{"formula": "K5AgI4", "space_group": "I4/mmm", "property": "electric field gradients and quadrupole couplings", "method": {"name": "r²SCAN+rVV10", "program": "dft", "known_error": "In our tests on 74 crystals, 83 quadrupole couplings of various elements lay typically 10% from the measured ones, and within 25% four times in five, though small ones can be far off."}, "notes": ["The gradients are for atoms at rest. Vzz is the tensor's principal value of largest size. A coupling is the size of eQVzz/h, for the isotope's tabulated quadrupole moment Q (Stone, IAEA, INDC(NDS)-0833, 2021). A site's number counts its element's sites in the structure's order.", "Spin–orbit coupling is left out, which can move the gradients at and beside I. In our tests it moved some heavy elements' by next to nothing, and Bi's in Bi₂Se₃ by over half.", "The remaining notes are on the crystal's structure and ground state.", "r²SCAN+rVV10 puts Cu's and Ag's filled d levels too high, so such a compound's gap is typically 1 to 2 eV too narrow, and can close."], "values": {"sites": {"K1": {"Vzz_1e21_V_per_m2": -0.56, "asymmetry": 0.0, "isotope": "39K", "quadrupole_coupling_size_MHz": 0.815, "highest_NQR_line_MHz": 0.408}, "K2": {"Vzz_1e21_V_per_m2": 0.063, "asymmetry": 0.0, "isotope": "39K", "quadrupole_coupling_size_MHz": 0.092, "highest_NQR_line_MHz": 0.046}, "K3": {"Vzz_1e21_V_per_m2": 0.3, "asymmetry": 0.0, "isotope": "39K", "quadrupole_coupling_size_MHz": 0.432, "highest_NQR_line_MHz": 0.216}, "Ag": {"Vzz_1e21_V_per_m2": 0.34, "asymmetry": 0.0}, "I1": {"Vzz_1e21_V_per_m2": 0.3, "asymmetry": 0.0, "Vzz_axis": "along c (towards a neighbouring K)", "isotope": "127I", "quadrupole_coupling_size_MHz": 4.94, "highest_NQR_line_MHz": 1.48}, "I2": {"Vzz_1e21_V_per_m2": 0.22, "asymmetry": 0.0, "Vzz_axis": "along c (towards a neighbouring K)", "isotope": "127I", "quadrupole_coupling_size_MHz": 3.72, "highest_NQR_line_MHz": 1.12}}}, "structure": {"cell": {"a": 4.937, "c": 34.913}, "sites": [["K", "2a", 0, 0, 0], ["K", "4e", 0, 0, 0.2], ["K", "4e", 0, 0, 0.401], ["Ag", "2b", 0, 0, 0.5], ["I", "4e", 0, 0, 0.0998], ["I", "4e", 0, 0, 0.3004]], "relaxed_in": "r²SCAN+rVV10", "starting_structure": "a calculated one from the Alexandria database"}, "ground_state": {"method": "r²SCAN+rVV10", "program": "dft", "energy_above_hull_meV_per_atom": 65, "magnetic_order": "none"}, "notes_on_the_results": {"notes": ["By Löwdin's projections, I1's p orbital along the axis of Vzz holds 1.92 electrons, and the two across it 1.92 each on average; I2's p orbital along the axis of Vzz holds 1.92 electrons, and the two across it 1.92 each on average. These counts move charge from anions to cations, so they compare only between sites with like neighbours, and to about 0.03 electron. In our tests an imbalance of under 0.2 electron followed the gradient poorly."]}, "run_times": {"this_property": ["r²SCAN+rVV10 single point with electric field gradients (10 atoms, 128 k-points): 38 s on 4 vCPUs (Intel Xeon).", "r²SCAN+rVV10 single point (10 atoms, 128 k-points): 51 s on 4 vCPUs (Intel Xeon).", "Together these used 5.9 vCPU-minutes."]}}